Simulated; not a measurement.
{"formula": "MgPdAgGa", "space_group": "F-43m", "property": "surface energy and work function", "of": {"face": "(1 0 0)", "terminations": ["PdAg, with MgGa at 1.58 Å beneath it as cut", "MgGa, with PdAg at 1.58 Å beneath it as cut"]}, "method": {"name": "r²SCAN on a slab", "program": "dft", "known_error": "In our r²SCAN tests, work functions were 0.2 eV too low on average and up to 0.7 (37 faces of 16 crystals), and five elements' mean surface energies within 21% of measurement; compounds' are untested."}, "notes": ["The surface stress is rough: in our test on one face of a metal, it went from 0.8 to 1.9 N/m with the mesh and the thickness.", "The cut breaks 10.0 Ag–Ga (2.74 Å), 10.0 Mg–Ag (2.74 Å), 10.0 Mg–Ga (3.16 Å), 10.0 Mg–Pd (2.74 Å), 10.0 Pd–Ag (3.16 Å) and 10.0 Pd–Ga (2.74 Å) bonds per nm², for the two new faces together.", "The slab's two sides differ, so its energy and stress are their means, and any pair of numbers is in the order of the terminations.", "The slab is bare and stoichiometric. A learned potential (PET-OMat) chose its cut and starting positions, from which r²SCAN relaxed it, with its middle held. A reconstruction may have been missed, and no other thickness was tried."], "values": {"mean_surface_energy_J_per_m2": 1.25, "work_function_eV": [4.4, 3.45], "mean_tensile_surface_stress_averaged_over_directions_N_per_m": 1.8, "outer_atoms_move_out_from_slab_middle_A": [{"Pd": -0.22, "Ag": 0.07}, {"Mg": 0.07, "Ga": -0.1}]}, "structure": {"cell": {"a": 6.327}, "sites": [["Mg", "4a", 0, 0, 0], ["Pd", "4c", 0.25, 0.25, 0.25], ["Ag", "4d", 0.75, 0.75, 0.75], ["Ga", "4b", 0.5, 0.5, 0.5]], "relaxed_in": "r²SCAN", "starting_structure": "a calculated one from the Open Quantum Materials Database", "slab": {"atoms": 20, "thickness_A": 15.8, "surface_cell": {"a": 4.47, "b": 4.47, "gamma": 90.0}}}, "ground_state": {"method": "r²SCAN", "program": "dft", "energy_above_hull_meV_per_atom": 40, "magnetic_order": "none"}, "notes_on_the_results": {"notes": ["Another cut of this face gives 1.31 J/m²."]}, "run_times": {"this_property": ["The learned potential PET-OMat, first guess at the structure, which DFT may not use (4 atoms): 5 s on 4 vCPUs (AMD EPYC).", "The learned potential PET-OMat, screening and relaxations of candidate slabs, 3 runs (at most 112 atoms): from 35 s (1 face) to 2.5 min (8 faces) on 16 vCPUs, summing to 3.9 min.", "r²SCAN relaxation in a fixed cell, 5 runs (cell with vacuum): from 9 s (16 atoms, 81 k-points, 4 steps) to 52 s (32 atoms, 45 k-points, 4 steps) on 16 vCPUs, summing to 2.6 min.", "r²SCAN single point, 6 runs: from 13 s (16 atoms, 169 k-points, cell with vacuum) to 45 s (20 atoms, 169 k-points, cell with vacuum) on 16 vCPUs, summing to 3.5 min.", "r²SCAN single point, 4 runs: from 30 s (4 atoms, 3,042 k-points) to 60 s (4 atoms, 3,393 k-points) on 4 vCPUs (AMD EPYC), summing to 2.9 min.", "Together these used 2.8 vCPU-hours.", "These runs were for 5 cuts of its faces together."]}}